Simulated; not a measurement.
{"formula": "Ca2Ga2Se2S3", "space_group": "P-3m1", "property": "Bader charges", "method": {"name": "r²SCAN+rVV10, with Bader's analysis of the density", "program": "our DFT code", "known_error": "In our tests on over 100 crystals, our DFT code's and VASP's mean charges of an element differed by 0.01 e in the median, and by about 0.3 e at most, in perchlorates, where our DFT code's match a calculation with all the electrons."}, "notes": ["Sites are numbered by element in the order of the structure's list, and are given only where an element's atoms differ by 0.05 e or more.", "A Bader charge is not an oxidation state: in a salt it's usually smaller, and in an alloy it also counts how the atoms share the space.", "Our own script averages the atoms' charges, and gives any maximum of the density on a bond between two like atoms of a non-metal or metalloid to those atoms.", "The remaining notes are on the crystal's structure and ground state.", "The gap in r²SCAN+rVV10 is typically 20 to 30% too narrow, by our tests."], "values": {"mean_charges_e": {"Ca": 1.5, "Ga": 1.16, "Se": -0.73, "S": -1.29}, "charges_of_unlike_sites_e": {"S1": -1.5, "S2": -1.19}, "mean_basin_volumes_Å3": {"Ca": 12.8, "Ga": 14.5, "Se": 34.2, "S": 31.1}}, "structure": {"cell": {"a": 3.933, "c": 16.138}, "sites": [["Ca", "2d", "1/3", "2/3", 0.1033], ["Ga", "2d", "1/3", "2/3", 0.6662], ["Se", "2d", "1/3", "2/3", 0.3991], ["S", "1a", 0, 0, 0], ["S", "2d", "1/3", "2/3", 0.8012]], "relaxed_in": "r²SCAN+rVV10", "starting_structure": "a calculated one, made by putting other elements into a structure from the Materials Project or the Crystallography Open Database and relaxing it with the learned potential PET-OMat"}, "ground_state": {"method": "r²SCAN+rVV10", "program": "our DFT code", "energy_above_hull_meV_per_atom": 35, "magnetic_order": "none"}, "run_times": {"this_property": ["Our DFT code, r²SCAN+rVV10 single point with Bader charges (9 atoms, 225 k-points): 23 s on 4 vCPUs (AMD EPYC)."]}}